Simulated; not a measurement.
{"material": "amorphous SiO₂/largely crystalline HfO₂ with an oxide layer of 50% Ce and 50% Sn", "family": "dipole layers between amorphous silica and largely crystalline hafnia", "design": {"dopant": "Sn", "codopant": "Ce", "share": 50}, "added_cations_1e14_per_cm2": {"Ce": 3.63, "Sn": 3.63}, "method": "Learned potentials made this structure. NEP89 quenched the two films, and PET-MAD relaxed them, and then, with every mass set to 25 u, melted the middle of the stack at 5000 K, held it at 3200 K for 4.5 ps, cooled it to 1400 K in 9 ps and then to 100 K, and relaxed it. r²SCAN at 500 eV (PAW, Γ point, dipole correction) then relaxed it for up to 12 steps, towards 0.12 eV/Å. Atoms tagged 0 stayed where the potentials put them, and those tagged 2 moved as one body. The undoped stacks' and crystalline oxides' values were calculated beforehand in the DFT code, with the same PAW files. A threshold shift is the vacuum step of a blank, which is the same stack with a layer of HfO₂, less this stack's.", "check_against_measurements": "This method missed its check: for six elements, differences between mean shifts were 0.32 V off, where 0.25 was allowed and predicting no change gives 0.44. That supports a large change's direction, and not its size. The other quantities are unchecked. No measured shift was compared for Ce. No measured shift was compared for Sn.", "limits": "There is no silicon channel, gate metal or fixed charge, and the layer was put at the interface by hand. The potentials have no explicit long-range electrostatics. PET-MAD's energies favour large dipoles more than r²SCAN's do, so it probably exaggerates differences between layers. The slab's free faces can set its gap. The melt's height is fixed by an assumed volume for each oxide, which the added thickness mostly repeats.", "note": "This is one small glass. Its step scatters from glass to glass by 0.6 to 1.2 V, depending on the layer, so only the mean of many is a prediction. A state's shares are as the DFT code divides it among the atoms, and another division would give other shares.", "zero_of_the_shifts": "The blank only adds HfO₂ to HfO₂, which should shift nothing, yet its vacuum step lies 0.26 ± 0.05 V from that of the stack with no layer, for an unknown cause. So the zero of these shifts is unsure by about that much, and those from the blank were mostly more negative than the measured ones.", "threshold_shift_of_all_cells_V": {"mean": -0.331, "standard_error": 0.055, "cells": 119, "mean_from_the_stack_with_no_layer": -0.073}, "r2SCAN": {"vacuum_step_hafnia_less_silica_eV": -1.615, "slab_gap_eV": 1.627, "highest_filled_state_shares": {"Si": 0.0, "O": 0.95, "Hf": 0.05, "Sn": 0.0, "Ce": 0.0}, "lowest_empty_state_shares": {"Si": 0.0, "O": 0.04, "Hf": 0.0, "Sn": 0.0, "Ce": 0.95}, "threshold_shift_V": 0.764, "largest_force_left_eV_per_angstrom": 0.098, "dopants": {"Ce": {"effective_coordination_number": 5.15, "oxygen_bond_angstrom": 2.235, "share_of_its_oxygens_on_Si": 0.26, "share_of_its_oxygens_on_Hf": 0.58}, "Sn": {"effective_coordination_number": 5.24, "oxygen_bond_angstrom": 2.048, "share_of_its_oxygens_on_Si": 0.32, "share_of_its_oxygens_on_Hf": 0.53}}, "Si_O_Si_bridges": 43, "oxygens_on_one_Si": 10, "O_O_bonds": 0}, "structure_from_the_learned_potentials": {"cell_angstrom": [10.5, 10.5, 30.0], "elements": "Si O Si O O O O O O Si O O O O Si Si O Si O Si O O O O Si O Si Si O O Si O O Si Si Si O O O Si O Si O O O Si Si Si Si O O O O O O O O O O O Si Si O O Si O O Si O O O O O O O Hf Hf O O Hf O O O Hf O O Hf O Hf O O Hf O Hf O O Hf Hf O O Hf O O Hf O O O O Hf Hf Hf O O O O O Hf O Hf O O O O O O O O Hf Hf O O O Hf Hf Hf O O O O O O Hf Hf O O O Sn Ce O O O Sn Sn O O O O O O Ce Sn O Ce O Ce O O O", "tags": "000101000011010100011110011110011111011001010010000110010001110111100011112121111121212121212111112212112121222211122122222112111221221212221222111111111111111111111111", "positions_angstrom": [[9.522, 5.212, 6.693], [1.116, 10.161, 7.904], [8.882, 2.516, 6.687], [2.326, 9.712, 11.985], [2.77, 6.05, 5.861], [8.041, 2.708, 13.397], [8.828, 3.955, 5.91], [6.67, 3.954, 9.259], [2.35, 8.626, 5.979], [1.227, 9.735, 6.314], [0.759, 7.823, 12.749], [9.343, 5.582, 12.777], [7.623, 1.512, 6.42], [4.51, 8.342, 10.306], [9.323, 7.994, 6.633], [3.485, 4.409, 9.397], [2.025, 3.406, 5.598], [4.542, 7.228, 9.144], [2.175, 1.933, 7.649], [3.044, 0.464, 11.287], [8.403, 0.828, 11.206], [0.77, 1.838, 9.824], [2.429, 1.897, 11.786], [5.944, 7.46, 8.325], [6.15, 8.318, 6.945], [4.635, 0.23, 11.502], [1.007, 7.957, 14.333], [10.303, 7.775, 9.736], [2.879, 0.351, 9.678], [8.635, 5.38, 8.061], [1.447, 2.0, 6.192], [6.774, 9.485, 10.515], [6.348, 2.339, 11.237], [2.27, 10.404, 15.531], [9.863, 5.013, 11.383], [1.423, 2.886, 10.94], [1.71, 0.561, 5.471], [4.323, 3.082, 9.747], [3.444, 4.766, 14.24], [3.375, 7.465, 6.429], [9.518, 6.581, 5.851], [7.41, 1.663, 12.252], [7.717, 8.217, 6.525], [4.336, 5.746, 9.769], [3.365, 7.484, 8.055], [2.111, 4.739, 6.575], [1.965, 8.144, 11.699], [8.258, 4.146, 9.036], [6.875, 0.624, 7.586], [3.033, 4.495, 7.87], [9.944, 7.774, 8.139], [6.668, 0.716, 13.389], [0.358, 3.755, 11.784], [5.924, 9.937, 7.038], [8.842, 2.826, 8.284], [9.35, 8.988, 10.303], [4.935, 7.755, 5.974], [0.576, 4.932, 7.073], [10.242, 9.147, 5.945], [1.342, 8.102, 10.182], [8.201, 10.108, 10.09], [5.861, 2.658, 9.73], [5.98, 1.523, 8.578], [10.142, 6.29, 10.398], [5.383, 9.293, 11.288], [8.758, 4.195, 10.541], [1.036, 8.752, 20.009], [1.67, 0.915, 8.802], [10.326, 1.927, 6.315], [8.086, 10.448, 8.431], [2.162, 4.164, 10.258], [3.148, 7.134, 12.142], [8.446, 6.199, 16.739], [10.175, 7.325, 15.026], [1.378, 4.683, 24.524], [0.323, 2.461, 16.604], [8.383, 6.128, 22.994], [7.251, 10.184, 15.659], [8.148, 8.564, 19.992], [9.878, 7.613, 20.388], [9.395, 1.455, 15.817], [1.486, 0.975, 20.775], [6.626, 2.292, 22.518], [10.081, 2.27, 20.083], [1.371, 2.24, 24.462], [5.149, 9.958, 17.179], [3.126, 3.535, 24.101], [10.315, 3.764, 18.246], [6.628, 3.542, 24.105], [1.151, 3.473, 20.398], [4.881, 9.934, 24.521], [3.083, 2.39, 20.427], [10.124, 7.535, 22.503], [2.97, 7.64, 20.454], [8.454, 1.079, 20.867], [3.479, 9.195, 19.379], [5.015, 1.385, 17.63], [1.754, 10.339, 18.931], [6.631, 10.262, 22.708], [8.383, 9.94, 24.519], [6.762, 2.061, 20.304], [3.131, 5.006, 22.709], [0.561, 4.144, 15.515], [6.698, 7.071, 20.254], [10.127, 10.261, 22.697], [7.964, 3.637, 16.433], [3.125, 2.285, 22.513], [5.455, 3.044, 18.788], [4.881, 0.877, 22.999], [10.13, 8.789, 24.087], [1.378, 0.874, 22.986], [10.119, 2.289, 22.507], [1.355, 6.308, 20.805], [3.422, 4.293, 19.976], [6.581, 5.438, 18.927], [8.379, 2.247, 24.47], [4.881, 6.124, 22.997], [1.838, 1.408, 15.887], [3.132, 8.787, 24.091], [6.641, 7.54, 22.512], [3.134, 7.534, 22.508], [3.132, 10.258, 22.7], [4.875, 4.686, 24.529], [3.714, 10.394, 14.799], [6.066, 7.948, 18.504], [1.38, 7.492, 24.456], [4.873, 1.405, 20.898], [1.466, 5.018, 19.074], [8.356, 4.654, 18.106], [8.39, 7.496, 24.469], [6.63, 5.013, 22.715], [8.396, 6.201, 20.947], [8.378, 0.881, 22.992], [1.38, 6.12, 22.99], [4.589, 4.888, 18.419], [4.873, 2.242, 24.474], [8.272, 3.342, 19.751], [4.886, 7.493, 24.467], [8.38, 4.69, 24.526], [10.129, 5.007, 22.705], [4.831, 6.681, 20.91], [6.636, 8.79, 24.097], [10.126, 3.536, 24.097], [1.381, 9.934, 24.511], [4.332, 5.859, 16.636], [0.201, 1.187, 18.478], [7.557, 1.761, 15.22], [7.488, 9.431, 17.828], [1.362, 6.289, 17.25], [6.595, 5.624, 14.021], [3.245, 6.497, 18.862], [10.143, 7.203, 17.011], [2.311, 5.147, 15.82], [2.668, 4.072, 17.565], [3.163, 1.363, 18.651], [9.612, 8.925, 17.731], [1.18, 9.534, 14.703], [5.551, 8.656, 12.778], [2.331, 7.151, 14.911], [8.426, 5.155, 14.577], [5.605, 9.815, 14.497], [6.757, 0.865, 18.656], [4.098, 8.08, 17.234], [9.96, 6.228, 18.906], [4.488, 6.465, 13.742], [5.182, 8.017, 15.297], [5.698, 1.997, 15.906], [2.27, 9.628, 17.021]]}, "structure_after_r2SCAN": {"cell_angstrom": [10.5, 10.5, 30.0], "elements": "Si O Si O O O O O O Si O O O O Si Si O Si O Si O O O O Si O Si Si O O Si O O Si Si Si O O O Si O Si O O O Si Si Si Si O O O O O O O O O O O Si Si O O Si O O Si O O O O O O O Hf Hf O O Hf O O O Hf O O Hf O Hf O O Hf O Hf O O Hf Hf O O Hf O O Hf O O O O Hf Hf Hf O O O O O Hf O Hf O O O O O O O O Hf Hf O O O Hf Hf Hf O O O O O O Hf Hf O O O Sn Ce O O O Sn Sn O O O O O O Ce Sn O Ce O Ce O O O", "tags": "000101000011010100011110011110011111011001010010000110010001110111100011112121111121212121212111112212112121222211122122222112111221221212221222111111111111111111111111", "positions_angstrom": [[9.522, 5.212, 6.693], [1.116, 10.161, 7.904], [8.882, 2.516, 6.687], [2.174, 9.71, 11.953], [2.77, 6.05, 5.861], [7.888, 2.616, 13.345], [8.828, 3.955, 5.91], [6.67, 3.954, 9.259], [2.35, 8.626, 5.979], [1.227, 9.735, 6.314], [0.6, 7.726, 12.596], [9.224, 5.552, 12.738], [7.623, 1.512, 6.42], [4.463, 8.344, 10.292], [9.323, 7.994, 6.633], [3.474, 4.415, 9.395], [2.025, 3.406, 5.598], [4.542, 7.228, 9.144], [2.175, 1.933, 7.649], [2.974, 0.445, 11.306], [8.381, 0.795, 11.174], [0.772, 1.853, 9.821], [2.392, 1.89, 11.808], [5.944, 7.46, 8.325], [6.15, 8.318, 6.945], [4.544, 0.165, 11.595], [0.711, 7.889, 14.189], [10.255, 7.754, 9.726], [2.879, 0.362, 9.691], [8.635, 5.38, 8.061], [1.447, 2.0, 6.192], [6.705, 9.514, 10.509], [6.273, 2.259, 11.207], [1.955, 10.253, 15.331], [9.844, 5.003, 11.373], [1.413, 2.895, 10.949], [1.71, 0.561, 5.471], [4.309, 3.087, 9.727], [3.004, 4.643, 13.952], [3.375, 7.465, 6.429], [9.518, 6.581, 5.851], [7.33, 1.556, 12.196], [7.717, 8.217, 6.525], [4.338, 5.746, 9.772], [3.365, 7.484, 8.055], [2.111, 4.739, 6.575], [1.854, 8.144, 11.637], [8.258, 4.146, 9.036], [6.875, 0.624, 7.586], [3.033, 4.495, 7.87], [9.944, 7.774, 8.139], [6.629, 0.55, 13.326], [0.353, 3.772, 11.802], [5.924, 9.937, 7.038], [8.842, 2.826, 8.284], [9.266, 8.922, 10.313], [4.935, 7.755, 5.974], [0.576, 4.932, 7.073], [10.242, 9.147, 5.945], [1.294, 8.114, 10.107], [8.158, 10.074, 10.073], [5.841, 2.662, 9.707], [5.98, 1.523, 8.578], [10.126, 6.262, 10.375], [5.33, 9.264, 11.292], [8.759, 4.161, 10.538], [0.657, 8.506, 19.884], [1.67, 0.915, 8.802], [10.326, 1.927, 6.315], [8.086, 10.448, 8.431], [2.164, 4.173, 10.28], [3.034, 7.139, 12.073], [8.07, 5.922, 16.438], [9.843, 7.325, 14.856], [0.922, 4.434, 24.226], [0.07, 2.275, 16.393], [7.927, 5.879, 22.696], [7.026, 9.931, 15.612], [7.597, 8.361, 19.821], [9.411, 7.418, 20.015], [9.195, 1.243, 15.57], [1.038, 0.725, 20.498], [6.17, 2.044, 22.22], [9.655, 2.014, 19.816], [0.915, 1.991, 24.164], [4.788, 9.704, 17.012], [2.671, 3.287, 23.802], [9.908, 3.482, 18.012], [6.172, 3.294, 23.807], [0.724, 3.214, 20.152], [4.425, 9.685, 24.223], [2.634, 2.134, 20.151], [9.669, 7.286, 22.205], [2.519, 7.369, 20.168], [8.004, 0.832, 20.563], [3.038, 8.918, 19.084], [4.576, 1.136, 17.372], [1.306, 10.06, 18.714], [6.175, 10.013, 22.41], [7.928, 9.691, 24.221], [6.327, 1.847, 20.035], [2.675, 4.758, 22.411], [0.113, 3.979, 15.27], [6.228, 6.794, 20.014], [9.672, 10.013, 22.399], [7.574, 3.34, 16.253], [2.67, 2.036, 22.215], [5.036, 2.805, 18.462], [4.425, 0.628, 22.701], [9.675, 8.54, 23.789], [0.923, 0.625, 22.688], [9.664, 2.04, 22.209], [0.917, 6.041, 20.49], [2.978, 4.019, 19.646], [6.162, 5.177, 18.656], [7.923, 1.998, 24.172], [4.425, 5.876, 22.699], [1.645, 1.287, 15.68], [2.676, 8.539, 23.793], [6.185, 7.292, 22.214], [2.678, 7.285, 22.21], [2.677, 10.009, 22.402], [4.419, 4.437, 24.231], [3.428, 10.1, 14.678], [5.608, 7.659, 18.268], [0.924, 7.243, 24.158], [4.434, 1.167, 20.599], [1.036, 4.743, 18.82], [7.961, 4.42, 17.902], [7.935, 7.248, 24.171], [6.174, 4.764, 22.417], [7.963, 5.978, 20.637], [7.923, 0.632, 22.694], [0.924, 5.871, 22.692], [4.172, 4.658, 18.132], [4.418, 1.994, 24.176], [7.852, 3.114, 19.508], [4.43, 7.244, 24.169], [7.924, 4.442, 24.228], [9.674, 4.758, 22.407], [4.369, 6.353, 20.619], [6.18, 8.541, 23.799], [9.67, 3.288, 23.798], [0.926, 9.685, 24.213], [3.929, 5.6, 16.331], [-0.195, 0.935, 18.208], [7.325, 1.541, 15.126], [7.021, 9.171, 17.732], [0.929, 6.034, 17.017], [6.27, 5.348, 13.748], [2.845, 6.255, 18.557], [9.727, 6.956, 16.779], [1.9, 4.972, 15.544], [2.212, 3.81, 17.245], [2.73, 1.087, 18.402], [9.295, 8.492, 17.914], [0.842, 9.487, 14.456], [5.494, 8.555, 12.745], [2.007, 7.076, 14.829], [8.137, 4.84, 14.349], [5.373, 9.676, 14.442], [6.317, 0.644, 18.406], [3.631, 7.853, 16.937], [9.504, 5.899, 18.644], [4.28, 6.26, 13.616], [4.956, 7.823, 15.179], [5.377, 1.576, 15.617], [1.836, 9.429, 16.785]]}, "run_times": ["melt and quench of 2 cells with the learned potential PET-MAD, 64 runs (168 atoms): 2,200 to 5,643 s each on 4 vCPUs (AMD EPYC, Intel Xeon).", "r²SCAN relaxation, 127 runs (168 atoms): 482 to 7,716 s each on 16 vCPUs (AMD EPYC, Intel Xeon).", "HSE06 single point, 4 runs (168 atoms): 494 to 1,278 s each on 16 vCPUs (AMD EPYC, Intel Xeon)."]}